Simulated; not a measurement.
{"formula": "Co2MnSi", "space_group": "Fm-3m", "property": "dilute substitutional solute", "of": {"solute": "C", "on_the_site_of": "Si"}, "method": {"name": "r²SCAN supercell, relaxed in a fixed cell and corrected for its strain", "program": "dft", "known_error": "In pure non-magnetic metals, plain r²SCAN missed 22 measured heats of solution by 0.13 eV on average and up to 0.5, 32 changes of volume by 0.6 Å³ and up to 3.8, with transition metals' the worst, and 18 bindings with a vacancy by 0.07 eV and up to 0.2, and all three heats at saturation were 0.3 to 0.7 eV too high; no compound was checked; no magnet was checked in this functional."}, "notes": ["One atom of C took the place of one of Si in a ferromagnetic supercell of 64 atoms that repeats every 9.7 Å, and the atoms were relaxed in the fixed cell.", "The remaining notes are on the crystal's structure and ground state.", "r²SCAN can give a metal moments that are too large, or that the real one lacks, and can choose the wrong order."], "values": {"replaces": "Si", "heat_of_solution_from_its_element_eV": 3.42, "chemical_potential_of_the_replaced_atom_for_that_heat_from_its_element_eV": -1.51, "heat_of_solution_at_saturation_eV": 3.42, "change_of_volume_Å3_per_solute_atom": -0.7}, "structure": {"cell": {"a": 5.584}, "sites": [["Co", "8c", 0.25, 0.25, 0.25], ["Mn", "4a", 0, 0, 0], ["Si", "4b", 0.5, 0.5, 0.5]], "relaxed_in": "r²SCAN", "starting_structure": "a calculated one from the Materials Project"}, "ground_state": {"method": "r²SCAN", "program": "dft", "energy_above_hull_meV_per_atom": 0, "magnetic_order": "ferromagnetic"}, "notes_on_the_results": {"notes": ["Its heat of solution on Si is 3.42 eV, counted from graphite (space group P6_3/mmc). That is for the growth of the host that favours the solute most, with a chemical potential, counted from the element at 0 K, of −1.51 eV for Si, in equilibrium with solid MnCo₂ from our own calculations. None of the compounds of C that were calculated would form first in that growth, so the heat at saturation is the same. The higher the heat at saturation, the less dissolves there. The other elements' sites weren't calculated, and may be cheaper.", "Relaxing moves the nearest atoms: 8 Co by between 0.09 Å inwards and 0.03 Å outwards; 6 Mn by between 0.02 Å inwards and 0.17 Å outwards. The C ends 0.89 Å off the site, and as nearest neighbours has 4 Co at 1.93 Å and 1 Mn at 2.07 Å. By the cell's stress and the host's bulk modulus, each atom of C would shrink the crystal by 0.7 Å³, or 7% of a mean atom's volume. The C has next to no moment. It leaves the crystal's net moment as it is.", "No site between the atoms was calculated, and C usually prefers one in a metal. The cell was relaxed again after the C had been pushed 0.3 Å off its place, so that no symmetry could hold it. That lowered the cell's energy by 0.59 eV for the lone C on Si, and the results above are for that form. A lower form may still have been missed. Zero-point motion and the entropy of vibrations are left out."]}, "run_times": {"this_property": ["Choice of a supercell: 2 s on 16 vCPUs (Intel Xeon).", "r²SCAN single point, 3 runs (4 atoms, 3,456 k-points, spin-polarised): 6 to 8 s each on 4 vCPUs (AMD EPYC), summing to 21 s.", "r²SCAN single point (64 atoms, 6×6×6 k-mesh, spin-polarised): 76 s on 16 vCPUs (AMD EPYC).", "r²SCAN single point (64 atoms, 6×6×6 k-mesh, spin-polarised): 6.4 min on 32 vCPUs (Intel Xeon).", "r²SCAN relaxation in a fixed cell, 4 runs (64 atoms, 3×3×3 k-mesh, spin-polarised): from 34 s (4 steps) to 9.9 min (7 steps) on 16 vCPUs, summing to 16 min.", "Together these used 8.1 vCPU-hours.", "Its runs, timed or not, include those on the perfect crystal, but not any shared ones behind its elements' energies and its competing phases."]}}